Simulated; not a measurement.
{"material": "amorphous Ga₈₀Sn₂₀ oxide", "family": "amorphous oxide semiconductors", "design": {"base": "Ga", "second": "Sn", "second_percent": 20, "third": null, "third_percent": 0, "fourth": null, "fourth_percent": 0}, "nominal_atomic_percent": {"Ga": 30.77, "O": 61.54, "Sn": 7.69}, "method": "The learned potential PET-MAD-S 1.6 cooled 6 melts of about 98 atoms (starting temperature 3000 to 3900 K) at 65 to 85 K/ps, with its pressure corrected to DFT's, to 45% of their starting temperature, and then to 300 K in a few ps. r²SCAN+rVV10 then relaxed each glass's atoms and volume at 0 K. Springs kept the hot anions from pairing. So fast a quench leaves more disorder than a real glass has, and the composition may really crystallise or unmix. VASP then calculated the cells in r²SCAN+rVV10 at one k-point, without spin. A cell counts as relaxed if no force is over 0.15 eV/Å. A learned potential proposes how the ions follow a strain or a field, and directions in which it slides are pinned. That can leave one cell's modulus a fifth too high. The moduli are Voigt's averages, an upper bound. Neighbours are counted within 1.32 times the cation's usual distance to its three nearest anions, and their means are over the cations. The mean bond length averages each kind of bond's median. The formation energy is from the elements' crystals and molecules, whose runs had their own cutoff and k-meshes, with no correction. The electrons' responses are plain r²SCAN's. The spectrum is of independent electrons on a finer mesh, with the empty bands raised by HSE06's shift. Tauc's line is fitted where α is 30,000 to 200,000 per cm, and no gap is given where it ends well below the cells' lowest transitions. The index is at 633 nm, from ε∞ in a finite field, with that spectrum's dispersion.", "check_against_measurements": {"summary": "Against measurements on dense films and bulk glasses of oxides and oxynitrides, this method's mean error, and its root-mean-square error in a change, were: density 1% low and 5% (45 cases); Young's modulus 18% low and 21% (29 cases); index 1% high and 3% (34 cases); dielectric constant κ 3% low and 37% (76 cases); Tauc gap 13% low and 23% (31 cases, and 1 with no value). Over amorphous materials of all sorts, they were 1% high and 2% for 50 bond lengths, and 1% high and 13% for 53 coordination numbers. No formation energy or thermal conductivity was compared.", "properties": {"density": {"bar": "met", "least_change_taken_as_resolved": "12%"}, "Young's modulus": {"bar": "missed, with an error in a change of 21% (23% among films), against a bar of 11% and 64% for predicting no change", "least_change_taken_as_resolved": "26%"}, "refractive index": {"bar": "missed, with an error in a change of 4.1% among films, against a bar of 3.5% and 19% for predicting no change", "least_change_taken_as_resolved": "7%"}, "dielectric constant κ": {"bar": "missed, with an error in a change of 37% (45% among films), against a bar of 15% and 90% for predicting no change", "least_change_taken_as_resolved": "57%"}, "mean bond length": {"bar": "missed, with an error in a change of 2.7% among films, against a bar of 2% and 22% for predicting no change", "least_change_taken_as_resolved": "4%"}, "mean coordination number": {"bar": "missed, with an error in a change of 13% (15% among films), against a bar of 10% and 69% for predicting no change", "least_change_taken_as_resolved": "17%"}}}, "density_g_per_cm3": {"mean": 5.63, "standard_error": 0.063, "cells": 6}, "youngs_modulus_gpa": {"mean": 130.05, "standard_error": 5.915, "cells": 6}, "refractive_index": {"mean": 1.938, "standard_error": 0.009, "cells": 4}, "static_dielectric_constant": {"mean": 12.537, "standard_error": 0.572, "cells": 4}, "mean_coordination": {"mean": 4.902, "standard_error": 0.045, "cells": 6}, "mean_bond_length_angstrom": {"mean": 1.939, "standard_error": 0.002, "cells": 6}, "formation_energy_ev_per_atom": {"mean": -1.943, "standard_error": 0.011, "cells": 6}, "reuss_lower_bound_on_youngs_modulus_gpa": 123.638, "neighbours": {"Ga": {"O": {"number": 4.689, "median_distance_angstrom": 1.9}}, "O": {"Ga": {"number": 2.344, "median_distance_angstrom": 1.9}, "Sn": {"number": 0.719, "median_distance_angstrom": 2.066}}, "Sn": {"O": {"number": 5.756, "median_distance_angstrom": 2.066}}}, "notes_on_the_results": {"remarks": ["HSE06's highest filled and lowest empty levels at Γ, which may be a defect's, lie 2.85, 3.02, 3.12, 3.27 eV apart in the cells. It puts the six levels on each side of the gap 1.19 eV further apart, on average, than r²SCAN does.", "No Tauc gap is given, since the fitted line ends below the cells' lowest transitions.", "The cells' own indices are 1.928, 1.920, 1.944, 1.962, and those cells' mean density is 5.598 g/cm³."]}, "run_times": ["melt and quench on the learned potential PET-MAD-S 1.6 (with VASP's single points, to correct its pressure), 6 runs (96 to 99 atoms): 1,742 to 4,107 s each on 16 vCPUs (AMD EPYC, Intel Xeon).", "r²SCAN+rVV10 relaxation in VASP, 6 runs (96 to 99 atoms): 657 to 2,600 s each on 16 vCPUs (AMD EPYC, Intel Xeon).", "r²SCAN response to a field in VASP, 4 runs (96 to 99 atoms): 1,254 to 2,542 s each on 16 vCPUs (AMD EPYC, Intel Xeon).", "r²SCAN+rVV10 force constants in VASP, 4 runs (96 to 99 atoms): 1,298 to 2,146 s each on 16 vCPUs (AMD EPYC, Intel Xeon).", "r²SCAN+rVV10 elastic constants in VASP, 6 runs (96 to 99 atoms): 1,683 to 4,607 s each on 16 vCPUs (AMD EPYC, Intel Xeon).", "HSE06 levels in VASP, 4 runs (96 to 99 atoms): 264 to 451 s each on 16 vCPUs (AMD EPYC, Intel Xeon).", "r²SCAN optical spectrum in VASP, 4 runs (96 to 99 atoms): 1,342 to 2,562 s each on 16 vCPUs (AMD EPYC, Intel Xeon)."]}